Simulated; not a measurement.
{"molecule": "Mo(allyl)3", "what": "The cross section and rate for the ionisation of tris(allyl)molybdenum by electrons, with its polarisability, in the gas", "formula": "C9H15Mo", "ligands": {"allyl": "allyl"}, "about": "Each species is calculated as one molecule in vacuum, in its lowest form found. Molecules are chosen to fill series, and some have never been made.", "series": ["The ions of M(allyl)3, in the gas", "The ions of MoX3, in the gas", "The ions of Mo(allyl)ₙ, in the gas"], "method": {"structure": "The lowest form found of the neutral, a doublet, from starts that the learned potential OrbMol-v2 proposed. It was relaxed in ωB97X-D3(BJ), in PySCF.", "cross_section": "The binary-encounter-Bethe (BEB) model of Kim and Rudd (Phys. Rev. A 50, 3954), a formula with no fitted constant, on the binding and kinetic energies of Hartree–Fock orbitals from PySCF 2.15.1. Those are in def2-TZVP. The level with the largest share (99%) of the orbital that ωB97X-D3(BJ)'s ion lacks is moved to ωB97M-V's vertical ionisation energy, as is any that lies above that, and the others keep Hartree–Fock's energies, which are often too deep. The rates depend strongly on those levels, so they're rougher than the peak. It's the total over all the ions that a collision gives, but leaves out excitation followed by autoionisation. Orbitals of like energies are listed together. Atoms beyond Ne have that basis uncontracted, and SBKJC core potentials, after Huo and Kim (Chem. Phys. Lett. 319, 576). Ionisation from those cores is left out.", "on_G₀W₀'s_levels": "The same sum, on ωB97X-D3(BJ)'s orbitals in that basis, with their binding energies from PySCF's G₀W₀ (density-fitted, by analytic continuation), and with no level moved. Each estimates a band of the photoelectron spectrum, without spin–orbit coupling, though beyond about 20 eV a real band often breaks up into satellites. Levels that DFT puts deeper than 40 eV only keep DFT's energies, and are marked so. A level's make-up is Löwdin's, in the free atoms' orbitals. Each spin has levels of its own, which only roughly stand for the ion's multiplets.", "dipole_and_polarisability": "ωB97M-V without its VV10 term, in PySCF, with all electrons in x2c-TZVPPall and diffuse functions. The polarisability is the electronic part alone, from the dipole in small static fields."}, "checks_against_measurements": ["On 1 measured peak cross section of a transition metal's compound, BEB on Hartree–Fock's levels is off by 0.30 Å² (2.0%), but that is too few to judge. BEB on G₀W₀'s levels is off by 9.7%.", "The rates, and the cross sections away from the peak, aren't checked.", "On 23 measured first photoelectron bands of transition metals' compounds (mostly closed shells), G₀W₀ is off by a mean of 0.25 eV (2.6%) and at most 0.7 eV, which passes the limit of 5% that was set beforehand. Their deeper levels aren't checked.", "On 16 measured polarisabilities (of hydrides, halides, three metallocenes and OsO4), ωB97M-V is off by a mean of 0.31 Å³ (3.6%), which passes the limit of 6% that was set beforehand, as do its trends. It had no case like this one, so this counts as unchecked."], "vertical_ionisation_energy_eV": {"ωB97M-V": 6.89, "PBE0-D3(BJ)": 6.86, "r²SCAN-D4": 6.86, "B2GP-PLYP-D3(BJ)": 7.04}, "Hartree–Fock_orbitals_[binding_eV,kinetic_eV,electrons]": [[7.5, 41.3, 1, "moved to the ionisation energy"], [8.1, 28.9, 1], [8.5, 30.0, 1], [8.6, 44.3, 1], [9.1, 35.4, 1], [9.3, 37.3, 1], [9.4, 50.5, 1], [9.8, 35.3, 2], [10.8, 33.4, 2], [11.6, 33.0, 2], [13.3, 27.1, 2], [14.0, 31.1, 4], [14.2, 31.9, 2], [14.5, 29.9, 3], [14.6, 31.9, 1], [14.8, 27.2, 2], [15.4, 32.4, 2], [15.8, 29.8, 2], [16.2, 30.3, 2], [17.2, 28.2, 2], [17.9, 27.3, 4], [20.1, 33.6, 2], [21.0, 30.9, 4], [24.6, 37.6, 5], [25.1, 38.0, 1], [29.0, 40.3, 4], [29.8, 38.3, 2], [48.5, 49.9, 2], [49.7, 49.3, 1], [51.2, 49.5, 3], [80.5, 32.9, 1], [82.2, 32.7, 1], [305.5, 435.9, 18]], "BEB_cross_section_Å²": {"8 eV": 0.149, "10 eV": 1.08, "12 eV": 2.74, "15 eV": 5.58, "20 eV": 11.4, "30 eV": 19.9, "50 eV": 26.6, "70 eV": 28.0, "100 eV": 27.0, "200 eV": 21.3, "500 eV": 12.4, "1000 eV": 7.51}, "its_peak": {"eV": 72, "Å²": 28.0}, "BEB_rate_coefficient_for_Maxwellian_electrons_m³_per_s": {"kT = 2 eV": {"value": 1.5e-15, "with_the_methods'_highest_and_lowest_ionisation_energies": [1.4e-15, 1.5e-15]}, "kT = 3 eV": {"value": 8.7e-15, "with_the_methods'_highest_and_lowest_ionisation_energies": [8.6e-15, 8.7e-15]}, "kT = 5 eV": {"value": 4.6e-14, "with_the_methods'_highest_and_lowest_ionisation_energies": [4.5e-14, 4.6e-14]}, "kT = 10 eV": {"value": 2.1e-13, "with_the_methods'_highest_and_lowest_ionisation_energies": [2.1e-13, 2.1e-13]}}, "on_G₀W₀'s_levels": {"G₀W₀_levels_[binding_eV,kinetic_eV,electrons,make-up]": [[6.8, 41.6, 1, "61% Mo 4d, 29% C 2p"], [7.1, 47.1, 1, "78% Mo 4d"], [7.2, 45.3, 1, "65% Mo 4d, 23% C 2p"], [8.0, 30.7, 2, "94% C 2p"], [8.6, 38.3, 1, "59% C 2p, 36% Mo 4d"], [8.8, 39.0, 1, "56% C 2p, 39% Mo 4d"], [9.2, 37.4, 2, "58% C 2p, 38% Mo 4d"], [10.1, 34.8, 2, "78% C 2p"], [10.6, 33.2, 2, "83% C 2p"], [12.1, 28.3, 2, "75% C 2p"], [12.8, 32.0, 4, "62% C 2p, 33% H 1s"], [13.0, 32.8, 2, "66% C 2p, 30% H 1s"], [13.3, 33.0, 2, "66% C 2p, 31% H 1s"], [13.4, 28.7, 4, "62% C 2p, 29% H 1s"], [14.0, 32.9, 2, "73% C 2p, 23% H 1s"], [14.4, 30.1, 2, "66% C 2p, 26% H 1s"], [14.7, 30.4, 2, "70% C 2p, 24% H 1s"], [15.6, 28.7, 2, "64% C 2p, 28% H 1s"], [16.2, 27.8, 4, "61% C 2p, 27% H 1s"], [17.9, 34.5, 2, "36% C 2p, 34% H 1s"], [18.6, 31.2, 4, "37% C 2p, 32% H 1s"], [21.2, 38.5, 4, "48% C 2s, 24% H 1s"], [21.6, 38.6, 2, "48% C 2s, 24% H 1s"], [24.5, 41.1, 4, "66% C 2s"], [25.2, 38.8, 2, "63% C 2s"], [44.4, 49.8, 4, "96% Mo 4p", "DFT's"], [45.3, 49.5, 2, "96% Mo 4p", "DFT's"], [71.8, 33.1, 2, "94% Mo 4s", "DFT's"], [279.6, 435.5, 18, "99% C 1s", "DFT's"]], "BEB_cross_section_Å²": {"8 eV": 0.358, "10 eV": 1.9, "12 eV": 4.0, "15 eV": 7.92, "20 eV": 15.0, "30 eV": 24.6, "50 eV": 31.7, "70 eV": 32.8, "100 eV": 31.3, "200 eV": 24.3, "500 eV": 14.0, "1000 eV": 8.46}, "its_peak": {"eV": 68, "Å²": 32.8}, "BEB_rate_coefficient_for_Maxwellian_electrons_m³_per_s": {"kT = 2 eV": 2.3e-15, "kT = 3 eV": 1.3e-14, "kT = 5 eV": 6.2e-14, "kT = 10 eV": 2.6e-13}, "agreement": "Its first level, at 6.84 eV, is 1% below ωB97M-V's vertical ionisation energy. Its peak is 17% above that on Hartree–Fock's levels, and its rate at kT = 3 eV is 45% above theirs."}, "in_ωB97M-V": {"dipole_moment_D": 0.61, "mean_polarisability_Å³": 22.0}, "atoms_in_ωB97X-D3(BJ)_Å": "Mo 0.000 0.000 0.000; C -0.762 0.481 2.074; C -1.599 1.189 1.188; C -2.198 0.526 0.098; H -1.025 -0.565 2.303; H -0.202 0.998 2.855; H -1.517 2.283 1.153; H -2.757 1.078 -0.660; H -2.518 -0.519 0.245; C -0.102 -1.665 -1.460; C 1.204 -1.658 -0.901; C 1.327 -1.700 0.514; H -0.863 -2.314 -0.998; H -0.230 -1.517 -2.535; H 2.070 -1.425 -1.524; H 0.641 -2.351 1.077; H 2.311 -1.578 0.975; C 1.644 1.415 0.334; C 1.492 1.190 -1.065; C 0.213 1.448 -1.637; H 1.188 2.307 0.782; H 2.571 1.092 0.817; H 2.266 0.674 -1.635; H 0.035 1.151 -2.674; H -0.340 2.342 -1.322", "run_times": ["ωB97X-D3(BJ) relaxations of a neutral species, with its vibrations, and its single points in four functionals and with spin–orbit coupling, and its ions at that structure, its Hartree–Fock orbitals and its dipole in small fields, in PySCF (25 atoms): 2,648 s on 16 vCPUs (AMD EPYC).", "ωB97X-D3(BJ) single points of a neutral and its cation, with the neutral's Hartree–Fock orbitals and G0W0 levels, in PySCF (25 atoms): 507 s on 16 vCPUs (Intel Xeon)."]}